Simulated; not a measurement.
{"formula": "CsTlMoCl6", "space_group": "P312", "property": "orbital make-up of the electronic states", "method": {"name": "r²SCAN+U+rVV10 (U = 2.7 eV on Mo), with Löwdin's projections of the states", "program": "our DFT code", "known_error": "In our tests on eleven compounds of Cr to Ni, VASP's U, which acts on other orbitals than our DFT code's, gave the d states 1 to 9 points more of the valence edge, in one made the lowest empty state another band's, and moved the d states' centre up by up to 0.4 eV and the anion's p down by up to 0.6 in the five where those were compared, while another choice of orbitals often changes a share by 10 to 60% of itself."}, "notes": ["Our DFT code projects the states on free atoms' orbitals, made orthogonal by Löwdin's method, and our own script averages over energy, so counts and shares are approximate.", "A shell's centre is the mean energy of the middle 80% of its filled states, over all its element's atoms, and its marks are the means around their 10% and 90% points. Its count includes its share of the bonds, so a formally empty shell has one too.", "Energies are from the valence-band top, and states are counted down to −17 eV. A shell may have gaps between its marks, so its centre is a mean and needn't be a level. Weight in a distant band can pull a mark far out, and the centre too.", "The U lowers the filled states of the shell that it acts on and raises the empty ones, so these figures depend on its size.", "The shares of the highest filled and the lowest empty state are means over any states that are degenerate with them. Those within 0.3 eV can differ, since a flatter band nearby can outweigh that state.", "The rest of the states lies in shells that aren't named, such as most elements' outer s, or in no orbital, as between the atoms. Most metals' empty p shells aren't projected on, so their neighbours' counts and shares take in part of that weight.", "The empty d shell of Cs isn't projected on, so the other atoms' shares take in part of that weight.", "These states are calculated without spin–orbit coupling, which would split Cs 5p and Tl 6p.", "The remaining notes are on the crystal's structure and ground state.", "r²SCAN+U+rVV10 can choose the wrong magnetic order, or give one to a crystal that really has none."], "caution": "The crystal's structure or ground state is in some doubt; see the notes after the results.", "values": {"filled_shells": {"Cs 5p": {"electrons_per_atom": 6.0, "centre_eV": -7.05, "lower_mark_eV": -7.1, "upper_mark_eV": -6.7}, "Tl 6s": {"electrons_per_atom": 1.9, "centre_eV": -3.32, "lower_mark_eV": -5.0, "upper_mark_eV": -0.5}, "Tl 6p": {"electrons_per_atom": 0.7, "centre_eV": null, "lower_mark_eV": null, "upper_mark_eV": -1.4}, "Mo 4d": {"electrons_per_atom": 4.4, "centre_eV": null, "lower_mark_eV": null, "upper_mark_eV": -0.6}, "Cl 3p": {"electrons_per_atom": 5.4, "centre_eV": -2.4, "lower_mark_eV": -4.2, "upper_mark_eV": -1.2}}, "shares_within_0.3_eV_of_the_valence_band_top_percent": {"Cl 3p": 57, "Mo 4d": 24, "Tl 6s": 17, "Tl 6p": 1, "the rest": 2}, "shares_within_0.3_eV_of_the_conduction_band_bottom_percent": {"Mo 4d": 63, "Cl 3p": 31, "Tl 6s": 2, "Tl 6p": 1, "the rest": 3}, "shares_of_the_highest_filled_state_percent": {"Cl 3p": 58, "Mo 4d": 21, "Tl 6s": 19, "the rest": 2}, "shares_of_the_lowest_empty_state_percent": {"Mo 4d": 68, "Cl 3p": 28, "Tl 6p": 2, "the rest": 2}}, "structure": {"cell": {"a": 7.532, "c": 6.469}, "sites": [["Cs", "1a", 0, 0, 0], ["Tl", "1d", "1/3", "2/3", 0.5], ["Mo", "1f", "2/3", "1/3", 0.5], ["Cl", "6l", 0.4109, 0.0708, 0.7163]], "relaxed_in": "r²SCAN+U+rVV10 (U = 2.7 eV on Mo)", "starting_structure": "a calculated one from the Alexandria database"}, "ground_state": {"method": "r²SCAN+U+rVV10", "program": "our DFT code", "energy_above_hull_meV_per_atom": 115, "magnetic_order": "antiferromagnetic", "kind_of_order_is_decided_in_this_method": false}, "notes_on_the_results": {"notes": ["Part of Tl 6p lies far down, among the s bands, which pull its lower mark down to −14.8 eV, and can pull its centre too, which comes out at −5.17 eV, so neither is given as a value.", "Part of Mo 4d lies far down, among the s bands, which pull its lower mark down to −8.0 eV, and can pull its centre too, which comes out at −3.55 eV, so neither is given as a value.", "The highest energy at which Cs 5p holds most of the states is −7.00 eV, and the next band begins 1.95 eV above that.", "The remaining notes are on the crystal's structure and ground state.", "The magnetic order is undecided, since the lowest states are too close to rank with confidence.", "The gap depends on the order: in r²SCAN+U+rVV10 and on the same k-points, another state, with a net moment of 2.0 μB per formula unit, has a gap that is 0.14 eV narrower.", "The electrons with a U may settle in several states, and this is the lowest that a search found in this cell.", "The gap in r²SCAN+U+rVV10 may be too narrow, but a U on Mo or W can also open a gap in a crystal that is really a metal."]}, "run_times": {"this_property": ["Our DFT code, r²SCAN+U+rVV10 single point with density of states (18 atoms, 75 k-points, 405-point k-mesh for the density of states, spin-polarised): 1.9 min on 16 vCPUs (Intel Xeon)."]}}